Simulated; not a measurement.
{"formula": "Sr6PdN", "space_group": "C2/m", "property": "relaxed structure and formation energy", "method": {"name": "r²SCAN+rVV10", "program": "dft", "known_error": "On layered crystals in our tests, it missed measured formation enthalpies by 0.08 eV per atom and volumes by 1.9% on average. Its competing phases and elements may have used any of our builds. Put on one zero, their energies agreed within 0.13 meV per atom in nine of ten, but about one magnetic run in fifty ended in another state."}, "notes": ["A learned potential took the relaxation's first steps, and DFT finished it. No distortion of lower symmetry was looked for, except any that an order of spins or orbitals brings, so the crystal may be unstable against one.", "In our tests the cohesive energies of 22 transition metals missed by 0.4 eV per atom on average, and a compound carries its elements' errors in proportion.", "The states at the Fermi level are averaged over about 0.1 eV.", "A label such as Sr1 counts that element's sites, in the structure's order."], "caution": "Some of these results are doubtful; see the notes after them.", "values": {"formation_energy_eV_per_atom": -0.381, "cohesive_energy_eV_per_atom": 2.99, "band_gap_eV": 0.0, "states_at_fermi_level_per_eV_per_atom": 0.57, "unenhanced_sommerfeld_coefficient_mJ_per_K2_per_mol_of_atoms": 1.35, "density_g_per_cm3": 3.51, "volume_Å3_per_atom": 38.18, "magnetic_order": "antiferromagnetic", "kind_of_order_is_decided_in_this_method": false, "net_moment_μB_per_formula_unit": 0.0, "dimensions_of_bonding": 2, "is_polar": false, "nearest_neighbours_Å": {"Sr–N": 2.64, "Sr–Pd": 2.98}, "neighbours": {"Sr1": "1 N at 2.64 Å and 1 Pd at 3.13 Å (N–Sr–Pd 176°)", "Sr2": "1 N at 2.65 Å and 1 Pd at 2.98 Å (N–Sr–Pd 97°)", "Pd": "6 Sr (4 at 2.98 and 2 at 3.13 Å) [octahedron, angles 77 to 103°]", "N": "6 Sr (2 at 2.64 and 4 at 2.65 Å) [NSr₆ octahedron]"}, "shortest_distances_of_other_pairs_Å": {"Sr–Sr": 3.69}, "energy_above_hull_meV_per_atom": null}, "structure": {"cell": {"a": 7.235, "b": 12.539, "c": 7.063, "beta": 107.55}, "sites": [["Sr", "4i", 0.2583, 0, 0.7152], ["Sr", "8j", 0.2111, 0.3527, 0.7377], ["Pd", "2a", 0, 0, 0], ["N", "2d", 0, 0.5, 0.5]], "relaxed_in": "r²SCAN+rVV10", "before_relaxation": {"source": "a calculated one from the Alexandria database", "space_group": "C2/m", "cell": {"a": 7.272, "b": 12.61, "c": 7.124, "beta": 107.27}, "sites": [["Sr", "4i", 0.259, 0, 0.7178], ["Sr", "8j", 0.2127, 0.3519, 0.7353], ["Pd", "2a", 0, 0, 0], ["N", "2d", 0, 0.5, 0.5]]}}, "notes_on_the_results": {"notes": ["The energy above the hull has no value, since the competing phases weren't searched for spins that no one atom holds, which could lower them too. Nor were the elements, so the formation energy may be too low. The crystal's state without spin lies at least 68 meV per atom above the hull, by our list of measured and predicted phases in the same method, and perhaps much more.", "The strongest bonds, judged by their lengths, form layers, and the shortest contact between those is Sr–Sr at 4.40 Å.", "The formation energy is relative to fcc Sr (ferromagnetic in r²SCAN+rVV10, unlike the real metal; the moments lower that metal by about 8 meV per Sr atom), fcc Pd (ferromagnetic in r²SCAN+rVV10, unlike the real metal; the moments lower that metal by about 10 meV per Pd atom) and N₂ molecules.", "The magnetic order is undecided, since the lowest states are too close to rank with confidence. The spin density's absolute value adds up to 1.63 μB per formula unit, and the moments within atomic spheres, without their signs, to 0.04. Before it's relaxed, this state lies 4.9 meV per atom below the one without spin, and 4.4 on a finer k-mesh. Another pattern of the spins is too close in energy to rank, so the pattern is in doubt, and with it the bands near the Fermi level. DFT often gives a metal weak moments that the real one lacks, so this one's may not be real.", "The lowest ferrimagnetic state lies 0.9 meV per atom above this one, with the full k-points and before either is relaxed.", "The Sr–Sr contact of 4.40 Å isn't counted as a bond, but is at most 5% longer than the bonds in Sr metal, so the crystal's bonding may well be three-dimensional after all."]}, "run_times": {"relaxation_and_ground_state": ["The learned potential PET-MAD, first guess at the structure, which DFT may not use (8 atoms): 14 s on 4 vCPUs (AMD EPYC).", "r²SCAN+rVV10 single point, 2 runs (8 atoms): 13 s (5×5×5 k-mesh, light settings) and 29 s (30 k-points, spin-polarised) on 4 vCPUs (AMD EPYC).", "r²SCAN+rVV10 single point (8 atoms, 5×5×5 k-mesh, spin-polarised, light settings): 14 s on 16 vCPUs (AMD EPYC).", "r²SCAN+rVV10 relaxation, 2 runs (8 atoms, 5 steps): 13 s (120 k-points) and 16 s (288 k-points) on 16 vCPUs (AMD EPYC).", "r²SCAN+rVV10 single point, 21 runs: from 17 s (8 atoms, 4×4×4 k-mesh, light settings) to 9.1 min (8 atoms, 810 k-points, spin-polarised) on 4 vCPUs (Intel Xeon), summing to 57 min.", "r²SCAN+rVV10 single point (16 atoms, 384 k-points, spin-polarised): 2.8 min on 16 vCPUs (Intel Xeon).", "r²SCAN+rVV10 relaxation (16 atoms, 144 k-points, spin-polarised, 4 steps): 72 s on 16 vCPUs (Intel Xeon).", "r²SCAN+rVV10 single point with band energies (16 atoms, 144 k-points, bands at 151 k-points, spin-polarised): 2.7 min on 16 vCPUs (Intel Xeon).", "Together these used 5.9 vCPU-hours."]}}